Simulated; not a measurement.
{"formula": "ScPd2Sn", "space_group": "Fm-3m", "property": "shifts of the vibrations at Γ with pressure", "method": {"name": "harmonic modes at Γ, from force constants by perturbation theory in r²SCAN, in cells with 2% less and more volume, with the shape and atoms relaxed", "program": "The DFT code, with our own scripts for the modes and their slopes", "known_error": "In our only test on a metal, Sb, the slope was nearly twice the measured one, while in 14 insulators without moments, half of 62 measured slopes, all under 10 cm⁻¹ per GPa, were met within 0.4."}, "notes": ["A Grüneisen parameter is −d ln ν/d ln V, and a slope is that times the frequency over the bulk modulus, both at zero pressure and 0 K.", "In our tests, two codes' Grüneisen parameters differed by up to 0.15 for lines above 170 cm⁻¹, and mostly by up to 0.4 for those from 90 to 150, and none under 90 was compared. For a line near 90 cm⁻¹ that pressure softens fast, they were −5.9 and −4.4.", "In our tests on 20 non-magnetic metals in r²SCAN, 1.5 times the k-points along each axis changed the highest line's Grüneisen parameter by 3% or less in 18, and by 10 and 14% in the other two.", "The k-points can move a metal's low modes far: in our tests a denser mesh raised one by half in one metal, and made a large imaginary one real in another.", "The values leave out spin–orbit coupling."], "caution": "Some of these results are doubtful; see the notes after them.", "values": {"highest_mode_slope_cm-1_per_GPa": 3.2, "highest_mode_gruneisen_parameter": 2.15, "least_gruneisen_parameter_of_modes_from_50_cm-1": 2.15, "modes": [{"frequency_cm-1": 73, "symmetry": "T2g", "allowed_in": "Raman", "gruneisen_parameter": 5.4, "slope_cm-1_per_GPa": 2.9, "kinetic_energy_and_motion": "Pd 100%"}, {"frequency_cm-1": 142, "symmetry": "T1u", "allowed_in": "infrared", "gruneisen_parameter": 2.7, "slope_cm-1_per_GPa": 2.8, "kinetic_energy_and_motion": "Sn 60%, Pd 39%"}, {"frequency_cm-1": 207, "symmetry": "T1u", "allowed_in": "infrared", "gruneisen_parameter": 2.15, "slope_cm-1_per_GPa": 3.2, "kinetic_energy_and_motion": "Sc 87%"}], "bulk_modulus_GPa": 137}, "structure": {"cell": {"a": 6.539}, "sites": [["Sc", "4a", 0, 0, 0], ["Pd", "8c", 0.25, 0.25, 0.25], ["Sn", "4b", 0.5, 0.5, 0.5]], "relaxed_in": "r²SCAN", "starting_structure": "a measured one from the Crystallography Open Database"}, "ground_state": {"method": "r²SCAN", "program": "dft", "energy_above_hull_meV_per_atom": 0, "magnetic_order": "none"}, "notes_on_the_results": {"notes": ["If it's really a metal, free electrons largely hide the infrared lines.", "A separate calculation of its harmonic spectrum, by frozen waves, found no imaginary mode at its own wavevectors."]}, "run_times": {"this_property": ["r²SCAN relaxation in a fixed cell, 3 runs (4 atoms, 15×15×15 k-mesh, 1 step): 9 s each on 4 vCPUs (AMD EPYC), summing to 27 s.", "r²SCAN DFPT Γ-point phonons with their ground state, 3 runs (4 atoms, 14×14×14 k-mesh): 1.9 to 2.1 min each on 16 vCPUs (AMD EPYC), summing to 6.1 min.", "Together these used 99 vCPU-minutes."]}}